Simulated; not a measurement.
{"formula": "Ag6SeS2", "space_group": "C2/m", "property": "orbital make-up of the electronic states", "method": {"name": "r²SCAN, with Löwdin's projections of the states", "program": "our DFT code", "known_error": "In our tests on 61 crystals, our DFT code and VASP agreed within 0.05 eV on a centre and 1 point on a share nine times in ten, but another choice of orbitals often changes a share by 10 to 60% of itself, and typically moves a centre by 0.1 eV, or by 0.3 for an early metal's d and 0.7 for a metal's p."}, "notes": ["Our DFT code projects the states on free atoms' orbitals, made orthogonal by Löwdin's method, and our own script averages over energy, so counts and shares are approximate.", "A shell's centre is the mean energy of the middle 80% of its filled states, over all its element's atoms, and its marks are the means around their 10% and 90% points. Its count includes its share of the bonds, so a formally empty shell has one too.", "Energies are from the valence-band top, and states are counted down to −12 eV, or −17 for Se 4p and S 3p. A shell may have gaps between its marks, so its centre is a mean and needn't be a level. Weight in a distant band can pull a mark far out, and the centre too.", "The shares of the highest filled and the lowest empty state are means over any states that are degenerate with them. Those within 0.3 eV can differ, since a flatter band nearby can outweigh that state.", "These states are calculated without spin–orbit coupling, which would split Se 4p.", "The remaining notes are on the crystal's structure and ground state.", "r²SCAN puts Cu's and Ag's filled d levels too high, so such a compound's gap is typically 0.6 to 1.1 eV too narrow, and can close."], "caution": "Some of these results are doubtful; see the notes after them.", "structure": {"cell": {"a": 13.289, "b": 4.308, "c": 8.274, "beta": 116.99}, "sites": [["Ag", "4i", 0.0519, 0, 0.3371], ["Ag", "4i", 0.2924, 0, 0.4231], ["Ag", "4i", 0.3646, 0, 0.8428], ["Se", "2a", 0, 0, 0], ["S", "4i", 0.1536, 0, 0.6705]], "relaxed_in": "r²SCAN", "starting_structure": "a calculated one from the Alexandria database"}, "values": {"filled_shells": {"Ag 4d": {"electrons_per_atom": 9.8, "centre_eV": -4.18, "lower_mark_eV": -5.5, "upper_mark_eV": -2.7}, "Se 4p": {"electrons_per_atom": 4.9, "centre_eV": -3.08, "lower_mark_eV": -5.9, "upper_mark_eV": -0.7}, "S 3p": {"electrons_per_atom": 4.9, "centre_eV": -3.32, "lower_mark_eV": -5.9, "upper_mark_eV": -0.8}}, "shares_within_0.3_eV_of_the_valence_band_top_percent": {"S 3p": 39, "Ag 4d": 32, "Se 4p": 26, "the rest": 3}, "shares_within_0.3_eV_of_the_conduction_band_bottom_percent": {"S 3p": 32, "Ag 4d": 16, "Se 4p": 5, "the rest": 48}, "shares_of_the_highest_filled_state_percent": {"S 3p": 46, "Ag 4d": 32, "Se 4p": 21, "the rest": 1}, "shares_of_the_lowest_empty_state_percent": {"S 3p": 29, "Ag 4d": 17, "the rest": 54}}, "ground_state": {"method": "r²SCAN", "program": "our DFT code", "energy_above_hull_meV_per_atom": 82, "magnetic_order": "none"}, "notes_on_the_results": {"notes": ["The rest of the states lies in shells that aren't named, such as most elements' outer s, or in no orbital, as between the atoms. At the conduction-band bottom it is so large that the named shells are a poor description. Most metals' empty p shells aren't projected on, so their neighbours' counts and shares take in part of that weight."]}, "run_times": {"this_property": ["Our DFT code, r²SCAN single point with density of states (9 atoms, 8×8×8 k-mesh, 15×15×15 k-mesh for the density of states): 69 s on 16 vCPUs (AMD EPYC)."]}}